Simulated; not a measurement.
{"formula": "Sc3Rh4", "space_group": "R-3", "property": "optical response and colour of a metal", "method": {"name": "r²SCAN", "program": "dft", "known_error": "In our tests on 21 metals, its reflectance near 633 nm missed the measured one by 4 percentage points in the median, but by 19 to 28 in copper, TiN and AuAl₂, and in an earlier test by 38 in VN."}, "notes": ["The spectrum is that of independent particles, without local fields or spin–orbit coupling. The free electrons' damping isn't calculated, but taken as 0.1 eV. The transitions between bands are smeared by 0.1 eV, and their lifetimes, which would smooth peaks and dips, are left out.", "A reflectance is a flat surface's at normal incidence, and the colour is that of its mirror reflection in daylight. They and ε are means over polarisations. The film is free-standing and has that mean ε, and the sunlight is AM1.5G. The sphere is far smaller than the wavelength, and a value for a range is a mean over photon energy.", "The lowest plasmon is taken as the first energy at which ε₁ rises through zero with an ε₂ under 2, or under 5 if that zero is sharp. The strongest peak of energy loss can lie far higher. Over 8 eV ε₁ often grazes zero, so the plasmon can be many eV wide, and another zero could have counted. Its energy hasn't been tested against measurement."], "structure": {"cell": {"a": 11.866, "c": 5.518}, "sites": [["Sc", "18f", 0.0432, 0.2254, 0.193], ["Rh", "3a", 0, 0, 0], ["Rh", "3b", 0, 0, 0.5], ["Rh", "18f", 0.0482, 0.2451, 0.676]], "relaxed_in": "r²SCAN", "starting_structure": "a calculated one from the Alexandria database"}, "values": {"unscreened_plasma_energy_of_free_electrons_eV": 2.82, "least_unscreened_plasma_energy_over_polarisations_eV": 2.75, "polarisation_of_plasmon_and_onset": "none, as they are those of the mean ε", "lowest_plasmon_eV": 10.53, "interband_onset_eV": null, "reflectance_percent": {"450 nm": 45, "550 nm": 48, "633 nm": 58, "650 nm": 60}, "permittivity_at_633_nm": {"ε1": -5.3, "ε2": 17}, "interband_ε2": {"0.5 eV": 75, "0.75 eV": 61, "1 eV": 48, "1.25 eV": 36, "1.5 eV": 30, "2 eV": 16, "3 eV": 14, "5 eV": 14}, "plasmonic_quality_−ε1/ε2_at_633_nm": 0.31, "colour_CIELAB": {"L*": 76, "a*": 5, "b*": 5, "C*": 7}, "sunlight_absorbed_by_an_opaque_piece_percent": 41, "daylight_through_a_10_nm_film_percent": 30, "width_of_hyperbolic_range_eV": 0.0, "absorption_of_a_small_sphere_in_water_um2_per_um3": {"400 to 700 nm": 16, "700 to 1350 nm": 4.4}, "mean_interband_ε2_from_800_to_2500_nm": 49}, "ground_state": {"method": "r²SCAN", "program": "dft", "energy_above_hull_meV_per_atom": 24, "magnetic_order": "none"}, "notes_on_the_results": {"notes": ["The free electrons' plasma energy is 2.82 eV (2.7 across c and 3.0 along c). The mean ε₁ first rises through zero at 0.57 eV, but with an ε₂ of 76 that is too damped to count as a plasmon. The lowest zero that is sharp, or has little loss, is the plasmon at 10.53 eV.", "Up to 8 eV, the mean ε₂ of the transitions between bands has a local peak of 18 at 4.4 eV. It is already over 1 at 0.3 eV, the lowest energy that is looked at, so no onset is given. A clear window, in which it stays under 1 just above the plasmon, is looked for only where the plasmon lies under 5 eV.", "At 633 nm, depending on the polarisation, it reflects 57% across c and 61% along c, a contrast of 5 points by the unrounded values.", "The absorption of a small sphere of it in water has no strong, clear peak between 0.5 and 5 eV, but rises to 36 μm² per μm³ by 5 eV. The sphere's plasmon needs ε₁ near −3.5 and a small ε₂.", "From 0.50 eV to 0.67 eV, ε₁ is negative for one polarisation and positive for another, and that is the widest of several such stretches. But to count as hyperbolic it has to be larger in size than ε₂ in both, and no such range is 0.05 eV wide. Within that stretch it comes nearest at 0.54 eV, where ε is −4.1 + 78i across c and 3.2 + 76i along c."]}, "run_times": {"this_property": ["r²SCAN single point with independent-particle optics (14 atoms, 320 k-points, 240 bands, k·p interpolation between the k-points): 82 s on 16 vCPUs (AMD EPYC)."]}}